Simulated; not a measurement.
{"material": "Ni(111) on LaGaO₃(100) (orthorhombic perovskite structure)", "family": "metal films on oxides and halides", "design": {"metal": "Ni(111)", "substrate": "LaGaO3(100)"}, "interface": "Ni(111) on LaGaO₃(100) (orthorhombic perovskite structure)", "metal_structure": "fcc", "model": "A clean film on a clean face, at 0 K. It is strained to a common cell with at least six of its atoms to a layer, and never to a smaller one or a multiple of that, even where the two lattices match, so it usually meets the face at many different sites. The work of adhesion is the work to part them, or twice the metal's surface energy if that is less. The contact angle follows from it by the Young–Dupré equation.", "method": "r²SCAN+rVV10 with PAW at 450 eV, in the DFT code. The learned potential PET-MAD searched for the face's reconstruction and the film's placing, and DFT relaxed the lowest that it found, with the ceramic's lower half held and the film's outer layers rigid. There is no dipole correction. Each material's crystal and surface energy, and an insulator's band edges, were calculated once beforehand, and aren't among this design's timed runs.", "check_against_measurements": {"summary": "The work of adhesion was compared with published wetting, mostly read at second hand (Harding 1970, Ogino 1973, Li 1992, Gladkikh 2015, and others). Nearly all is of liquid drops, whose works were divided by 0.78, the median ratio of the liquids' measured tensions to the calculated surface energies. On 46 pairs, changes were 0.73 J/m² off, against 0.84 for predicting none, but changes of substrate alone were no better than predicting none, and Fe, Co and Ni on silica came out about 1 J/m² too low. So the least change is supported only for a change of metal. A single contact angle, fitted to all pairs, does better, at 0.60. Pairs that reacted in the laboratory were left out, though some are allowed here, such as Ti on MgO. The angle was not scored, and the height and the barrier are unchecked. Three pairs that were found later, on Y₂O₃ and BaTiO₃, were missed by 0.4 to 0.6 J/m², and leave those figures nearly as they are. Only 16 of the listed crystals were compared, so the rest are unchecked, as are films of Sb, Bi and compounds.", "properties": {"work of adhesion": {"bar": "missed, with an error in a change of 0.73 J/m² where at most 0.45 was allowed, and 73% of signs right where 80% were needed", "least_change_taken_as_resolved": "0.8 J/m²"}}, "failed": {"a work of adhesion's change between two substrates": "an error in a change of 0.68 J/m², against a bar of 0.45 and 0.60 for predicting no change"}}, "warnings": ["The pair was screened for reactions by a potential with no spin, which can miss this metal's."], "work_of_adhesion_J_per_m2": 1.6, "work_to_part_J_per_m2": 1.6, "work_to_part_before_sides_relax_J_per_m2": 2.77, "work_to_part_by_PET_MAD_J_per_m2": 1.3, "given_back_as_sides_relax_J_per_m2": {"film": 0.08, "ceramic": 1.08}, "contact_angle_degrees": 111, "metal_surface_energy_J_per_m2": 2.47, "ceramic_surface_energy_mean_of_both_faces_J_per_m2": 1.59, "first_layer_above_highest_ceramic_atom_angstrom": 1.26, "first_layer_to_nearest_ceramic_atom": {"Ni–O": {"least_angstrom": 1.86, "mean_angstrom": 2.36, "film_atoms": 24, "film_atoms_near_the_least": 14, "near_means_within_angstrom": 0.35}, "Ni–La": {"least_angstrom": 2.93, "mean_angstrom": 3.42, "film_atoms": 24, "film_atoms_near_the_least": 9, "near_means_within_angstrom": 0.35}, "Ni–Ga": {"least_angstrom": 2.41, "mean_angstrom": 3.17, "film_atoms": 24, "film_atoms_near_the_least": 3, "near_means_within_angstrom": 0.35}}, "in_the_top_angstrom_of_a_cell_of_the_bare_face": "3 O and 1 La", "area_angstrom2": 128.1, "film_principal_strains": [0.0547, -0.027], "angle_as_laid_between_film_shortest_in_plane_bond_and_face_shortest_repeat_degrees": 32.0, "k_mesh": [3, 2, 1], "electron_barrier_with_HSE06_edges_eV": 2.03, "ceramic_HSE06_gap_on_its_mesh_eV": 5.53, "barrier_range_over_the_middle_atoms_eV": 0.53, "barrier_definition": "The bulk's HSE06 conduction edge, lined up on the electrostatic potential at the slab's middle atoms, less the slab's r²SCAN+rVV10 Fermi level. The range is the span of those atoms' line-ups. That span is between single sites of a thin, relaxed slab, and isn't the mean's error. In 173 test designs the innermost atoms alone moved the mean by at most about 0.25 eV.", "bulk_HSE06_and_r2SCAN_edges_seconds_on_16_CPUs": 175, "crystals": ["LaGaO₃ is indexed in Pnma, with a = 5.481 Å, b = 7.755 Å, c = 5.508 Å, as DFT relaxed it. It started from the Crystallography Open Database's entry 1526869, which PET-MAD relaxed first."], "structure_relaxed_by_PET_MAD": {"cell_angstrom": [[-7.755, 0.0, 0.0], [0.0, -16.523, 0.0], [0.0, 0.0, 28.811]], "elements": ["O", "O", "O", "O", "O", "O", "La", "La", "La", "O", "O", "O", "Ga", "Ga", "Ga", "Ga", "Ga", "Ga", "O", "O", "O", "La", "La", "La", "O", "O", "O", "O", "O", "O", "O", "O", "O", "O", "O", "O", "La", "La", "La", "O", "O", "O", "Ga", "Ga", "Ga", "Ga", "Ga", "Ga", "O", "O", "O", "La", "La", "La", "O", "O", "O", "O", "O", "O", "O", "O", "O", "O", "O", "O", "La", "La", "La", "O", "O", "O", "Ga", "Ga", "Ga", "Ga", "Ga", "Ga", "O", "O", "O", "La", "La", "La", "O", "O", "O", "O", "O", "O", "O", "O", "O", "O", "O", "O", "La", "La", "La", "O", "O", "O", "Ga", "Ga", "Ga", "Ga", "Ga", "Ga", "O", "O", "O", "La", "La", "La", "O", "O", "O", "O", "O", "O", "Ni", "Ni", "Ni", "Ni", "Ni", "Ni", "Ni", "Ni", "Ni", "Ni", "Ni", "Ni", "Ni", "Ni", "Ni", "Ni", "Ni", "Ni", "Ni", "Ni", "Ni", "Ni", "Ni", "Ni", "Ni", "Ni", "Ni", "Ni", "Ni", "Ni", "Ni", "Ni", "Ni", "Ni", "Ni", "Ni", "Ni", "Ni", "Ni", "Ni", "Ni", "Ni", "Ni", "Ni", "Ni", "Ni", "Ni", "Ni", "Ni", "Ni", "Ni", "Ni", "Ni", "Ni", "Ni", "Ni", "Ni", "Ni", "Ni", "Ni", "Ni", "Ni", "Ni", "Ni", "Ni", "Ni", "Ni", "Ni", "Ni", "Ni", "Ni", "Ni", "Ni", "Ni", "Ni", "Ni", "Ni", "Ni", "Ni", "Ni", "Ni", "Ni", "Ni", "Ni", "Ni", "Ni", "Ni", "Ni", "Ni", "Ni", "Ni", "Ni", "Ni", "Ni", "Ni", "Ni"], "positions_angstrom": [[-3.956, -9.278, 5.5], [-3.956, -3.77, 5.5], [-3.956, -14.785, 5.5], [-7.678, -9.276, 5.5], [-7.678, -3.769, 5.5], [-7.678, -14.784, 5.5], [-1.939, -8.378, 6.322], [-1.939, -2.87, 6.322], [-1.939, -13.886, 6.322], [-5.818, -5.89, 6.349], [-5.818, -0.383, 6.349], [-5.818, -11.398, 6.349], [-7.688, -10.859, 6.534], [-7.688, -5.351, 6.534], [-7.688, -16.366, 6.534], [-3.948, -10.859, 6.534], [-3.948, -5.351, 6.534], [-3.948, -16.366, 6.534], [-1.939, -10.858, 6.51], [-1.939, -5.35, 6.51], [-1.939, -16.366, 6.51], [-5.817, -8.298, 6.552], [-5.817, -2.79, 6.552], [-5.817, -13.805, 6.552], [-3.663, -7.027, 7.59], [-3.663, -1.52, 7.59], [-3.663, -12.535, 7.59], [-0.216, -7.027, 7.591], [-0.216, -1.52, 7.591], [-0.216, -12.535, 7.591], [-4.142, -9.834, 8.124], [-4.142, -4.327, 8.124], [-4.142, -15.342, 8.124], [-7.49, -9.834, 8.124], [-7.49, -4.326, 8.124], [-7.49, -15.342, 8.124], [-1.939, -5.577, 9.069], [-1.939, -0.07, 9.069], [-1.939, -11.085, 9.069], [-5.817, -7.89, 9.191], [-5.817, -2.382, 9.191], [-5.817, -13.397, 9.191], [-7.738, -8.243, 9.205], [-7.738, -2.735, 9.205], [-7.738, -13.75, 9.205], [-3.896, -8.243, 9.205], [-3.896, -2.735, 9.205], [-3.896, -13.75, 9.205], [-1.939, -8.593, 9.18], [-1.939, -3.085, 9.18], [-1.939, -14.1, 9.18], [-5.817, -11.009, 9.418], [-5.817, -5.502, 9.418], [-5.817, -16.517, 9.418], [-3.596, -6.764, 10.479], [-3.596, -1.256, 10.479], [-3.596, -12.271, 10.479], [-0.282, -6.764, 10.479], [-0.282, -1.256, 10.479], [-0.282, -12.271, 10.479], [-4.107, -9.477, 10.817], [-4.142, -3.98, 10.781], [-4.111, -14.979, 10.824], [-7.532, -9.472, 10.805], [-7.503, -3.984, 10.806], [-7.508, -14.984, 10.809], [-1.954, -8.255, 11.827], [-1.941, -2.727, 11.913], [-1.931, -13.744, 11.905], [-5.803, -5.88, 11.996], [-5.822, -0.31, 11.978], [-5.822, -11.272, 12.007], [-0.026, -11.013, 12.0], [-0.034, -5.519, 11.974], [-0.015, -16.513, 11.997], [-3.846, -11.036, 11.985], [-3.859, -5.493, 11.979], [-3.858, -16.514, 11.979], [-1.935, -10.698, 12.028], [-1.954, -5.174, 12.017], [-1.931, -16.203, 12.054], [-5.829, -8.33, 12.114], [-5.82, -2.786, 12.116], [-5.815, -13.802, 12.157], [-3.606, -7.014, 13.424], [-3.685, -1.496, 13.215], [-3.692, -12.596, 13.126], [-0.292, -7.091, 13.118], [-0.174, -1.48, 13.352], [-0.188, -12.5, 13.315], [-3.966, -9.789, 13.631], [-4.105, -4.241, 13.48], [-4.081, -15.324, 13.63], [-7.62, -9.761, 13.588], [-7.547, -4.287, 13.549], [-7.54, -15.298, 13.587], [-1.961, -5.516, 14.567], [-1.953, 0.006, 14.567], [-1.912, -11.033, 14.58], [-5.834, -8.04, 14.554], [-5.784, -2.533, 14.616], [-5.827, -13.523, 14.621], [0.013, -8.163, 14.758], [-0.026, -2.858, 14.859], [-0.008, -13.822, 14.892], [-3.892, -8.347, 14.934], [-3.847, -2.749, 14.766], [-3.864, -13.748, 14.844], [-1.835, -8.514, 15.15], [-1.967, -3.062, 14.536], [-1.945, -14.038, 14.635], [-5.825, -11.084, 14.697], [-5.789, -5.566, 14.646], [-5.816, -0.116, 14.668], [-3.9, -5.587, 16.177], [-3.694, -1.127, 15.896], [-3.781, -11.987, 15.617], [-0.051, -6.394, 15.565], [-0.086, -0.452, 16.152], [-0.078, -11.742, 16.073], [-7.851, -18.578, 17.15], [-10.438, -18.52, 17.35], [-9.116, -20.592, 17.41], [-7.844, -22.699, 17.37], [-13.062, -18.573, 17.42], [-11.719, -20.56, 17.218], [-10.41, -22.713, 17.452], [-9.245, -24.828, 17.145], [-7.824, -26.769, 17.312], [-14.355, -20.605, 17.382], [-13.001, -22.697, 17.456], [-11.76, -24.787, 17.333], [-10.482, -26.814, 17.483], [-9.125, -28.893, 17.412], [-7.824, -30.909, 17.322], [-14.281, -24.757, 17.36], [-13.032, -26.776, 17.47], [-11.74, -28.843, 17.394], [-10.439, -30.924, 17.302], [-9.116, -16.424, 17.463], [-14.307, -28.893, 17.419], [-13.0, -30.928, 17.287], [-11.731, -16.428, 17.333], [-14.303, -16.437, 17.443], [-7.846, -17.07, 19.398], [-10.442, -17.042, 19.36], [-9.152, -19.096, 19.303], [-7.862, -21.201, 19.353], [-13.016, -17.055, 19.357], [-11.722, -19.132, 19.329], [-10.436, -21.174, 19.35], [-9.144, -23.262, 19.32], [-7.877, -25.302, 19.287], [-14.345, -19.116, 19.328], [-13.023, -21.162, 19.344], [-11.723, -23.269, 19.399], [-10.42, -25.301, 19.334], [-9.133, -27.378, 19.366], [-7.85, -29.462, 19.387], [-14.31, -23.247, 19.34], [-13.023, -25.302, 19.371], [-11.74, -27.386, 19.401], [-10.429, -29.442, 19.327], [-9.148, -31.493, 19.349], [-14.33, -27.372, 19.373], [-13.023, -29.444, 19.324], [-11.73, -31.509, 19.281], [-14.299, -31.498, 19.347], [-7.852, -15.585, 21.31], [-10.437, -15.585, 21.31], [-9.144, -17.65, 21.31], [-7.852, -19.716, 21.31], [-13.022, -15.585, 21.31], [-11.73, -17.65, 21.31], [-10.437, -19.716, 21.31], [-9.144, -21.781, 21.31], [-7.852, -23.846, 21.31], [-14.315, -17.65, 21.31], [-13.022, -19.716, 21.31], [-11.73, -21.781, 21.31], [-10.437, -23.846, 21.31], [-9.144, -25.912, 21.31], [-7.852, -27.977, 21.31], [-14.315, -21.781, 21.31], [-13.022, -23.846, 21.31], [-11.73, -25.912, 21.31], [-10.437, -27.977, 21.31], [-9.144, -30.042, 21.31], [-14.315, -25.912, 21.31], [-13.022, -27.977, 21.31], [-11.73, -30.042, 21.31], [-14.315, -30.042, 21.31], [-7.852, -18.339, 23.311], [-10.437, -18.339, 23.311], [-9.144, -20.404, 23.311], [-7.852, -22.469, 23.311], [-13.022, -18.339, 23.311], [-11.73, -20.404, 23.311], [-10.437, -22.469, 23.311], [-9.144, -24.534, 23.311], [-7.852, -26.6, 23.311], [-14.315, -20.404, 23.311], [-13.022, -22.469, 23.311], [-11.73, -24.534, 23.311], [-10.437, -26.6, 23.311], [-9.144, -28.665, 23.311], [-7.852, -30.73, 23.311], [-14.315, -24.534, 23.311], [-13.022, -26.6, 23.311], [-11.73, -28.665, 23.311], [-10.437, -30.73, 23.311], [-9.144, -16.273, 23.311], [-14.315, -28.665, 23.311], [-13.022, -30.73, 23.311], [-11.73, -16.273, 23.311], [-14.315, -16.273, 23.311]]}, "structure_relaxed_by_DFT": {"cell_angstrom": [[-7.755, 0.0, 0.0], [0.0, -16.523, 0.0], [0.0, 0.0, 28.811]], "elements": ["O", "O", "O", "O", "O", "O", "La", "La", "La", "O", "O", "O", "Ga", "Ga", "Ga", "Ga", "Ga", "Ga", "O", "O", "O", "La", "La", "La", "O", "O", "O", "O", "O", "O", "O", "O", "O", "O", "O", "O", "La", "La", "La", "O", "O", "O", "Ga", "Ga", "Ga", "Ga", "Ga", "Ga", "O", "O", "O", "La", "La", "La", "O", "O", "O", "O", "O", "O", "O", "O", "O", "O", "O", "O", "La", "La", "La", "O", "O", "O", "Ga", "Ga", "Ga", "Ga", "Ga", "Ga", "O", "O", "O", "La", "La", "La", "O", "O", "O", "O", "O", "O", "O", "O", "O", "O", "O", "O", "La", "La", "La", "O", "O", "O", "Ga", "Ga", "Ga", "Ga", "Ga", "Ga", "O", "O", "O", "La", "La", "La", "O", "O", "O", "O", "O", "O", "Ni", "Ni", "Ni", "Ni", "Ni", "Ni", "Ni", "Ni", "Ni", "Ni", "Ni", "Ni", "Ni", "Ni", "Ni", "Ni", "Ni", "Ni", "Ni", "Ni", "Ni", "Ni", "Ni", "Ni", "Ni", "Ni", "Ni", "Ni", "Ni", "Ni", "Ni", "Ni", "Ni", "Ni", "Ni", "Ni", "Ni", "Ni", "Ni", "Ni", "Ni", "Ni", "Ni", "Ni", "Ni", "Ni", "Ni", "Ni", "Ni", "Ni", "Ni", "Ni", "Ni", "Ni", "Ni", "Ni", "Ni", "Ni", "Ni", "Ni", "Ni", "Ni", "Ni", "Ni", "Ni", "Ni", "Ni", "Ni", "Ni", "Ni", "Ni", "Ni", "Ni", "Ni", "Ni", "Ni", "Ni", "Ni", "Ni", "Ni", "Ni", "Ni", "Ni", "Ni", "Ni", "Ni", "Ni", "Ni", "Ni", "Ni", "Ni", "Ni", "Ni", "Ni", "Ni", "Ni"], "positions_angstrom": [[-3.956, -9.278, 5.5], [-3.956, -3.77, 5.5], [-3.956, -14.785, 5.5], [-7.678, -9.276, 5.5], [-7.678, -3.769, 5.5], [-7.678, -14.784, 5.5], [-1.939, -8.378, 6.322], [-1.939, -2.87, 6.322], [-1.939, -13.886, 6.322], [-5.818, -5.89, 6.349], [-5.818, -0.383, 6.349], [-5.818, -11.398, 6.349], [-7.688, -10.859, 6.534], [-7.688, -5.351, 6.534], [-7.688, -16.366, 6.534], [-3.948, -10.859, 6.534], [-3.948, -5.351, 6.534], [-3.948, -16.366, 6.534], [-1.939, -10.858, 6.51], [-1.939, -5.35, 6.51], [-1.939, -16.366, 6.51], [-5.817, -8.298, 6.552], [-5.817, -2.79, 6.552], [-5.817, -13.805, 6.552], [-3.663, -7.027, 7.59], [-3.663, -1.52, 7.59], [-3.663, -12.535, 7.59], [-0.216, -7.027, 7.591], [-0.216, -1.52, 7.591], [-0.216, -12.535, 7.591], [-4.142, -9.834, 8.124], [-4.142, -4.327, 8.124], [-4.142, -15.342, 8.124], [-7.49, -9.834, 8.124], [-7.49, -4.326, 8.124], [-7.49, -15.342, 8.124], [-1.939, -5.577, 9.069], [-1.939, -0.07, 9.069], [-1.939, -11.085, 9.069], [-5.817, -7.89, 9.191], [-5.817, -2.382, 9.191], [-5.817, -13.397, 9.191], [-7.738, -8.243, 9.205], [-7.738, -2.735, 9.205], [-7.738, -13.75, 9.205], [-3.896, -8.243, 9.205], [-3.896, -2.735, 9.205], [-3.896, -13.75, 9.205], [-1.939, -8.593, 9.18], [-1.939, -3.085, 9.18], [-1.939, -14.1, 9.18], [-5.817, -11.009, 9.418], [-5.817, -5.502, 9.418], [-5.817, -16.517, 9.418], [-3.596, -6.764, 10.479], [-3.596, -1.256, 10.479], [-3.596, -12.271, 10.479], [-0.282, -6.764, 10.479], [-0.282, -1.256, 10.479], [-0.282, -12.271, 10.479], [-4.12, -9.478, 10.794], [-4.154, -3.982, 10.762], [-4.136, -14.983, 10.802], [-7.519, -9.475, 10.783], [-7.501, -3.983, 10.79], [-7.5, -14.991, 10.787], [-1.96, -8.256, 11.84], [-1.937, -2.73, 11.912], [-1.923, -13.74, 11.906], [-5.809, -5.872, 11.97], [-5.827, -0.328, 11.958], [-5.822, -11.283, 11.975], [-0.023, -11.006, 11.995], [-0.038, -5.511, 11.969], [-0.021, -16.511, 11.994], [-3.847, -11.023, 11.976], [-3.86, -5.494, 11.981], [-3.863, -16.502, 11.968], [-1.933, -10.675, 11.99], [-1.956, -5.15, 11.983], [-1.938, -16.177, 12.021], [-5.827, -8.32, 12.099], [-5.83, -2.79, 12.098], [-5.828, -13.789, 12.139], [-3.601, -6.989, 13.391], [-3.662, -1.472, 13.191], [-3.683, -12.581, 13.092], [-0.307, -7.071, 13.094], [-0.21, -1.474, 13.333], [-0.203, -12.484, 13.297], [-3.977, -9.777, 13.594], [-4.126, -4.226, 13.456], [-4.112, -15.321, 13.603], [-7.592, -9.754, 13.55], [-7.559, -4.289, 13.542], [-7.537, -15.286, 13.555], [-1.955, -5.526, 14.566], [-1.962, 0.006, 14.557], [-1.912, -11.024, 14.57], [-5.842, -8.016, 14.51], [-5.793, -2.52, 14.57], [-5.825, -13.499, 14.587], [0.007, -8.157, 14.704], [-0.036, -2.862, 14.888], [-0.013, -13.824, 14.911], [-3.893, -8.347, 14.94], [-3.859, -2.723, 14.697], [-3.861, -13.724, 14.769], [-1.821, -8.528, 15.081], [-1.99, -3.071, 14.532], [-1.96, -14.061, 14.564], [-5.818, -11.08, 14.692], [-5.799, -5.568, 14.645], [-5.838, -0.111, 14.648], [-3.897, -5.496, 16.143], [-3.764, -1.18, 15.913], [-3.768, -12.01, 15.594], [-0.054, -6.433, 15.573], [-0.091, -0.412, 16.087], [-0.071, -11.649, 16.05], [-7.824, -18.517, 17.199], [-10.412, -18.491, 17.408], [-9.075, -20.533, 17.444], [-7.832, -22.646, 17.41], [-12.989, -18.508, 17.413], [-11.701, -20.533, 17.336], [-10.398, -22.64, 17.479], [-9.22, -24.749, 17.202], [-7.811, -26.71, 17.357], [-14.341, -20.54, 17.414], [-12.988, -22.634, 17.484], [-11.737, -24.727, 17.349], [-10.468, -26.746, 17.516], [-9.108, -28.822, 17.444], [-7.813, -30.855, 17.363], [-14.264, -24.707, 17.422], [-12.988, -26.722, 17.498], [-11.706, -28.799, 17.428], [-10.408, -30.883, 17.4], [-9.075, -16.393, 17.493], [-14.29, -28.827, 17.45], [-12.993, -30.887, 17.386], [-11.699, -16.367, 17.356], [-14.323, -16.399, 17.475], [-7.826, -17.049, 19.444], [-10.418, -17.023, 19.4], [-9.119, -19.081, 19.365], [-7.829, -21.17, 19.403], [-12.991, -17.027, 19.393], [-11.703, -19.101, 19.383], [-10.399, -21.148, 19.398], [-9.127, -23.238, 19.372], [-7.845, -25.286, 19.331], [-14.292, -19.081, 19.356], [-13.014, -21.144, 19.392], [-11.699, -23.237, 19.428], [-10.411, -25.284, 19.385], [-9.119, -27.348, 19.408], [-7.829, -29.429, 19.427], [-14.286, -23.229, 19.389], [-13.001, -25.276, 19.419], [-11.719, -27.364, 19.443], [-10.403, -29.419, 19.382], [-9.12, -31.472, 19.393], [-14.295, -27.351, 19.413], [-13.005, -29.424, 19.379], [-11.707, -31.487, 19.348], [-14.285, -31.474, 19.391], [-7.83, -15.579, 21.373], [-10.415, -15.579, 21.373], [-9.122, -17.644, 21.373], [-7.83, -19.709, 21.373], [-13.0, -15.579, 21.373], [-11.708, -17.644, 21.373], [-10.415, -19.709, 21.373], [-9.122, -21.775, 21.373], [-7.83, -23.84, 21.373], [-14.293, -17.644, 21.373], [-13.0, -19.709, 21.373], [-11.708, -21.775, 21.373], [-10.415, -23.84, 21.373], [-9.122, -25.905, 21.373], [-7.83, -27.971, 21.373], [-14.293, -21.775, 21.373], [-13.0, -23.84, 21.373], [-11.708, -25.905, 21.373], [-10.415, -27.971, 21.373], [-9.122, -30.036, 21.373], [-14.293, -25.905, 21.373], [-13.0, -27.971, 21.373], [-11.708, -30.036, 21.373], [-14.293, -30.036, 21.373], [-7.83, -18.332, 23.374], [-10.415, -18.332, 23.374], [-9.122, -20.398, 23.374], [-7.83, -22.463, 23.374], [-13.0, -18.332, 23.374], [-11.708, -20.398, 23.374], [-10.415, -22.463, 23.374], [-9.122, -24.528, 23.374], [-7.83, -26.594, 23.374], [-14.293, -20.398, 23.374], [-13.0, -22.463, 23.374], [-11.708, -24.528, 23.374], [-10.415, -26.594, 23.374], [-9.122, -28.659, 23.374], [-7.83, -30.724, 23.374], [-14.293, -24.528, 23.374], [-13.0, -26.594, 23.374], [-11.708, -28.659, 23.374], [-10.415, -30.724, 23.374], [-9.122, -16.267, 23.374], [-14.293, -28.659, 23.374], [-13.0, -30.724, 23.374], [-11.708, -16.267, 23.374], [-14.293, -16.267, 23.374]]}, "notes_on_the_results": {"warnings": ["The ceramic's top, from which the height is taken, is at its highest O, and 0.41 Å above the bare face's. Of the atoms in its outer 1 Å, 5 of 9 O have risen by 0.18 to 0.41 Å, 3 of 4 Ga have risen by 0.19 to 0.25 Å, 4 of 9 O have sunk by 0.14 to 0.34 Å and 3 of 3 La have sunk by 0.25 to 0.31 Å. The rest have kept their heights within 0.1 Å."]}, "run_times": ["search of a film's placings with PET-MAD (216 atoms): 324 s on 16 vCPUs (Intel Xeon).", "r²SCAN+rVV10 relaxation of a slab (216 atoms): 1,474 s on 60 vCPUs (Intel Xeon).", "r²SCAN+rVV10 relaxation of a slab, 5 runs (96 to 120 atoms): 110 to 2,219 s each on 16 vCPUs (AMD EPYC, Intel Xeon).", "r²SCAN+rVV10 levels of a slab (216 atoms): 418 s on 60 vCPUs (Intel Xeon)."]}